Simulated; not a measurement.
{"formula": "TiPd3", "space_group": "P6_3/mmc", "property": "surface energy and work function", "of": {"face": "(1 0 -1 1)", "terminations": ["TiPd, with TiPd3 at 0.35 Å beneath it as cut", "2 Pd, with TiPd3 at 0.35 Å beneath it as cut"]}, "method": {"name": "r²SCAN on a slab", "program": "dft", "known_error": "In our r²SCAN tests, work functions were 0.2 eV too low on average and up to 0.7 (37 faces of 16 crystals), and five elements' mean surface energies within 21% of measurement; compounds' are untested."}, "notes": ["The surface stress is rough: in our test on one face of a metal, it went from 0.8 to 1.9 N/m with the mesh and the thickness.", "The cut breaks 25.0 Pd–Pd (2.75 to 2.76 Å) and 25.0 Ti–Pd (2.75 Å) bonds per nm², for the two new faces together.", "The slab's two sides differ, so its energy and stress are their means, and any pair of numbers is in the order of the terminations.", "The slab is bare and stoichiometric. A learned potential (PET-OMat) chose its cut and starting positions, from which r²SCAN relaxed it, with its middle held. A reconstruction may have been missed, and no other thickness was tried."], "structure": {"cell": {"a": 5.506, "c": 8.993}, "sites": [["Ti", "2a", 0, 0, 0], ["Ti", "2c", "1/3", "2/3", 0.25], ["Pd", "6g", 0.5, 0, 0], ["Pd", "6h", 0.8336, 0.6672, 0.25]], "relaxed_in": "r²SCAN", "starting_structure": "a calculated one from the Materials Project", "slab": {"atoms": 48, "thickness_A": 12.6, "surface_cell": {"a": 5.51, "b": 10.55, "gamma": 74.9}}}, "values": {"mean_surface_energy_J_per_m2": 1.98, "work_function_eV": [4.62, 4.64], "mean_tensile_surface_stress_averaged_over_directions_N_per_m": 1.9, "outer_atoms_move_out_from_slab_middle_A": [{"Ti": -0.19, "Pd": 0.01}, {"Pd": -0.04}]}, "ground_state": {"method": "r²SCAN", "program": "dft", "energy_above_hull_meV_per_atom": 0, "magnetic_order": "none"}, "notes_on_the_results": {"notes": ["Another cut of this face gives 2.01 J/m², as the mean of its two sides."]}, "run_times": {"this_property": ["The learned potential PET-OMat, first guess at the structure, which DFT may not use (16 atoms): 8 s on 4 vCPUs (AMD EPYC).", "The learned potential PET-OMat, screening and relaxations of candidate slabs, 3 runs (at most 112 atoms): from 73 s (1 face) to 2.4 min (13 faces) on 16 vCPUs (AMD EPYC), summing to 4.9 min.", "r²SCAN relaxation in a fixed cell, 4 runs (cell with vacuum): from 35 s (32 atoms, 49 k-points, 5 steps) to 6.9 min (96 atoms, 14 k-points, 5 steps) on 16 vCPUs (AMD EPYC), summing to 10 min.", "r²SCAN single point, 8 runs: from 13 s (16 atoms, 800 k-points) to 4.1 min (96 atoms, 30 k-points, cell with vacuum) on 16 vCPUs, summing to 12 min.", "Together these used 7.2 vCPU-hours.", "These runs were for 4 cuts of its faces together."]}}